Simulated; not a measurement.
{"formula": "Sr2ZnTeS5", "space_group": "Cmc2_1", "property": "piezoelectric response", "method": {"name": "r²SCAN, from the Berry phases and stresses of strained cells, the Born charges and the vibrations at Γ, at 0 K", "program": "dft", "known_error": "In our tests of r²SCAN on three crystals like wurtzite, d₃₃ was 2 to 20% from the measured one, and a soft crystal's coefficients, or those whose electrons' and atoms' parts largely cancel, can be much further off."}, "notes": ["The values leave out spin–orbit coupling."], "caution": "Some of these results are doubtful; see the notes after them.", "structure": {"cell": {"a": 3.979, "b": 17.471, "c": 12.392}, "sites": [["Sr", "4a", 0, 0.097, 0], ["Sr", "4a", 0, 0.1228, 0.3706], ["Zn", "4a", 0, 0.4418, 0.227], ["Te", "4a", 0, 0.2192, 0.6524], ["S", "4a", 0, 0.056, 0.6275], ["S", "4a", 0, 0.2717, 1.0027], ["S", "4a", 0, 0.3004, 0.2953], ["S", "4a", 0, 0.3601, 0.6782], ["S", "4a", 0, 0.499, 0.3913]], "relaxed_in": "r²SCAN", "starting_structure": "a calculated one from the Alexandria database"}, "values": {"largest_longitudinal_e_C_per_m2": null, "largest_longitudinal_d_pC_per_N": null, "largest_shear_d_pC_per_N": null, "size_of_hydrostatic_d_pC_per_N": null, "largest_longitudinal_g_mV_m_per_N": null, "largest_thickness_coupling_k2_percent": null, "largest_shear_thickness_coupling_k2_percent": null, "largest_clamped_film_e31f_C_per_m2": null, "largest_harvesting_figure_GPa": null, "e_C_per_m2": null, "d_pC_per_N": null}, "ground_state": {"method": "r²SCAN", "program": "dft", "energy_above_hull_meV_per_atom": 52, "magnetic_order": "none"}, "notes_on_the_results": {"notes": ["No reliable coefficients were found. A vibration at Γ is imaginary, at 137i cm⁻¹, so in r²SCAN the crystal would distort, unless zero-point motion or heat holds it. The response to a strain is given only at a minimum. That vibration's kinetic energy is 65% S and 34% Te. Moving the atoms along the vibration at 137i cm⁻¹ would lower the space group to Cc.", "The remaining notes are on the crystal's structure and ground state.", "Without spin–orbit coupling, a narrow gap in r²SCAN of a compound of Sb, Te, Hg or Tl can be too wide as well as too narrow."]}, "run_times": {"this_property": ["r²SCAN DFPT Γ-point phonons, permittivity and Born charges with their ground state (18 atoms, 81 k-points, 300-point k-mesh for the density and further k-points of its own for the field's response): 7.5 min on 16 vCPUs (Intel Xeon)."]}}